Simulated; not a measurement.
{"formula": "BaMgBiF", "space_group": "P4/nmm", "property": "point defect", "of": {"defect": "Co on Mg's site"}, "method": {"name": "HSE06 supercell at one k-point, with the atoms held where r²SCAN+rVV10 left them after a search in PBEsol, and corrected for its size", "program": "VASP 6.6.1, with our DFT code for the band gap and the permittivities, and pydefect 0.10.1 for the correction", "known_error": "Twelve levels of V to Ni in five semiconductors, none an oxide or halide, lay 0.2 eV too near the valence band on average and up to 0.75."}, "notes": ["Charges from +3 to −3 were calculated, in a supercell of 48 atoms whose images lie 10.4 Å apart. There, at one mean-value k-point, away from Γ, VASP relaxed 38 defect structures with PBEsol, and then, with r²SCAN+rVV10, the best at each charge that the defect held. A relaxation stops, often at its first step in the second functional, once it is predicted to gain under 4 meV more in the first or 8 meV in the second, and that gain is counted. One that runs out of steps may have up to 50 meV left. The size correction (after Kumagai and Oba) uses a static permittivity of 14.4 to 15.7 by axis.", "Where Co has a partly filled d or f shell, its levels are less sure, since its structures and spins come from semilocal functionals, and a hybrid too can misplace such a shell.", "Only the nearest neighbours are listed, so longer bonds may be left out.", "The remaining notes are on the crystal's structure and ground state.", "Without spin–orbit coupling, the gap in r²SCAN+rVV10 of a compound of Pb, Bi or Po can be far wider than the real one, as it is in PbTe and Bi₂Te₃.", "With spin–orbit coupling a gap in r²SCAN+rVV10 is usually too narrow, so it needn't be nearer the real one than the gap without."], "values": {"host_band_gap_eV": 1.5, "stable_charges": [0, -1], "transition_levels": [{"charges": "0/-1", "above_valence_band_eV": 0.83, "below_conduction_band_eV": 0.67}]}, "structure": {"origin_choice": 2, "cell": {"a": 4.656, "c": 9.748}, "sites": [["Ba", "2c", 0.25, 0.25, 0.3655], ["Mg", "2a", 0.75, 0.25, 0], ["Bi", "2c", 0.25, 0.25, 0.8156], ["F", "2b", 0.75, 0.25, 0.5]], "relaxed_in": "r²SCAN+rVV10", "starting_structure": "a calculated one, made by putting other elements into a structure from the Materials Project or the Crystallography Open Database and relaxing it with the learned potential PET-OMat"}, "ground_state": {"method": "r²SCAN+rVV10", "program": "our DFT code", "energy_above_hull_meV_per_atom": 0, "magnetic_order": "none"}, "notes_on_the_results": {"notes": ["VASP then ran HSE06 on three of the defect's structures and on the perfect cell, with the atoms held. Those are the states that were stable in r²SCAN or might become so, with any other spin that lay lowest in PBEsol but that neither of the two could hold, and the hybrid hasn't tested any other charge. The valence-band top is the perfect cell's highest level, moved by r²SCAN's step from its k-point to the true top, and the gap of 1.5 eV is HSE06's by our DFT code. These values leave out spin–orbit coupling, which narrows the ground state's gap by 0.56 eV.", "As the Fermi level rises through the gap, the defect's charge goes from 0 to −1. (0/−1) lies 0.83 eV above the valence-band top and 0.67 eV below the conduction-band bottom. No positive state was found to be stable in the gap (though the crossing (+2/0) lies only 0.39 eV inside the valence band).", "Counting from the valence-band top, the study from r²SCAN+rVV10's energies, in the same gap, has (0/−1) at 0.64 eV.", "At a charge of 0, with three unpaired electrons and 93% of the atoms' spin on one Co, it has 4 Bi at 2.86 Å and 4 Mg at 3.23 Å, where Mg had 4 Bi at 2.94 Å and 4 Mg at 3.29 Å. At a charge of −1, with two unpaired electrons and 98% of the atoms' spin on one Co, it has 4 Bi at 2.85 to 2.98 Å and 4 Mg at 3.15 Å, where Mg had 4 Bi at 2.94 Å and 4 Mg at 3.29 Å."]}, "run_times": {"this_property": ["Our DFT code, r²SCAN single point, 2 runs (8 atoms): 9 s (75 k-points) and 16 s (192 k-points) on 4 vCPUs (AMD EPYC).", "Our DFT code, r²SCAN single point with band energies, 2 runs (8 atoms, 75 k-points): 7 s (bands at 3 k-points) and 25 s (bands at 58 k-points) on 4 vCPUs (AMD EPYC).", "Our DFT code, HSE06 single point (8 atoms, 64 k-points): 24 s on 16 vCPUs (AMD EPYC).", "Our DFT code, r²SCAN single point with band energies (8 atoms, 147 k-points, bands at 4 k-points): 11 s on 4 vCPUs (AMD EPYC).", "Our DFT code, r²SCAN DFPT Γ-point phonons, permittivity and Born charges with their ground state (8 atoms, 100 k-points, 500-point k-mesh for the density and further k-points of its own for the field's response): 59 s on 16 vCPUs (AMD EPYC).", "pydefect, finite-size charge corrections, 47 runs: 2 to 3 s each on 4 vCPUs, summing to 97 s.", "Its runs, timed or not, include those on the perfect crystal, and the semilocal search for the defect's structures."]}}